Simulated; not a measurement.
{"formula": "CaCu2SiSe4", "space_group": "I-42m", "property": "electronic permittivity and Born charges", "method": {"name": "HSE06 perturbation theory, with the ions held, on the structure from r²SCAN", "program": "dft", "known_error": "In our tests of HSE06 on 19 crystals without moments, the electronic permittivity was typically 2% from the measured one, and at worst 35% too low."}, "notes": ["The indices and the reflectance, at normal incidence, hold well below the gap and above the vibrations, and the polarisability is by Clausius and Mossotti's relation. A single permittivity is a mean over directions, and the single index and the reflectance follow from the mean electronic permittivity. The principal indices are listed lowest first, and the birefringence is their spread.", "Tensors have x along a and y in the plane of a and b, and a Born tensor is that of the atom at its site's listed position, with a row for each direction of the field.", "The structure's stability wasn't tested in HSE06.", "The remaining notes are on the crystal's structure and ground state.", "r²SCAN puts Cu's and Ag's filled d levels too high, so such a compound's gap is typically 0.6 to 1.1 eV too narrow, and can close."], "structure": {"cell": {"a": 6.155, "c": 9.747}, "sites": [["Ca", "2a", 0, 0, 0], ["Cu", "4d", 0, 0.5, 0.25], ["Si", "2b", 0, 0, 0.5], ["Se", "8i", 0.2103, 0.2103, 0.3605]], "relaxed_in": "r²SCAN", "starting_structure": "a calculated one from the Alexandria database"}, "values": {"electronic_permittivity": 6.23, "refractive_index": 2.5, "principal_refractive_indices": [2.467, 2.512, 2.512], "birefringence": 0.045, "reflectance_below_the_gap": 0.183, "electronic_polarisability_Å3_per_formula_unit": 28.0, "electronic_permittivity_tensor": [[6.31, 0, 0], [0, 6.31, 0], [0, 0, 6.09]], "born_charges_e": [{"site": "Ca", "mean": 2.53, "tensor": [[2.61, 0, 0], [0, 2.61, 0], [0, 0, 2.37]]}, {"site": "Cu", "mean": 0.91, "tensor": [[1.07, -0.01, 0], [0.01, 1.07, 0], [0, 0, 0.58]]}, {"site": "Si", "mean": 2.67, "tensor": [[2.39, 0, 0], [0, 2.39, 0], [0, 0, 3.22]]}, {"site": "Se", "mean": -1.75, "tensor": [[-1.79, -0.4, 0.07], [-0.4, -1.79, 0.07], [0.28, 0.28, -1.69]]}]}, "ground_state": {"method": "r²SCAN", "program": "dft", "energy_above_hull_meV_per_atom": 64, "magnetic_order": "none"}, "run_times": {"this_property": ["HSE06 single point (8 atoms, 3×3×3 k-mesh): 18 s on 16 vCPUs (Intel Xeon).", "HSE06 DFPT permittivity and Born charges with their ground state (8 atoms, 3×3×3 k-mesh, further k-points of its own for the field's response): 2.7 min on 16 vCPUs (Intel Xeon).", "Together these used 47 vCPU-minutes."]}}